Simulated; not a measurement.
{"formula": "Ag2CdZn3Ga2S8", "space_group": "P1", "property": "point defect", "of": {"defect": "Al on Zn's site", "site": ["Zn", "1a", 0.9888, 0.4995, 0.7581]}, "method": {"name": "r²SCAN supercell at one k-point, searched from several starting structures in PBEsol, corrected for its size, and set against HSE06's band edges", "program": "VASP 6.6.1, with our DFT code for the band edges and the permittivity, and pydefect 0.10.1 for the correction", "known_error": "Twenty donors' levels were 0.15 eV from measured ones on average, but the seven deeper than 0.1 eV were 0.4 off and the worst 1.4; formation energies were 0.5 eV off for Schottky and Frenkel pairs, nearly all in halides, and a like calculation of neutral oxygen vacancies was 0.8 eV off."}, "notes": ["The remaining notes are on the crystal's structure and ground state.", "r²SCAN puts Cu's and Ag's filled d levels too high, so such a compound's gap is typically 0.6 to 1.1 eV too narrow, and can close."], "caution": "Some of these results are doubtful; see the notes after them.", "values": {"host_band_gap_eV": 2.66, "stable_charges": [1, 0], "transition_levels": [{"charges": "+1/0", "above_valence_band_eV": 2.63, "below_conduction_band_eV": 0.04, "kind": "shallow donor"}], "formation_energy_with_fermi_level_at_valence_band_top_eV": {"+1": -1.23, "0": 1.4, "-1": 4.65}, "formation_energy_with_fermi_level_in_mid_gap_eV": 0.1, "growth_for_these_energies": {"favours_the_defect": "most", "chemical_potentials_from_elements_at_0_K_eV": {"Al": -2.11, "Zn": -1.19}, "in_equilibrium_with": ["the phases into which the crystal would decompose, in its place", "elemental Ag", "solid ZnS from the Materials Project", "solid AgAlS₂ from the Materials Project", "solid CdGa₂S₄ from the Materials Project"]}}, "structure": {"cell": {"a": 6.421, "b": 6.683, "c": 7.917, "alpha": 90.15, "beta": 90.03, "gamma": 89.86}, "sites": [["Ag", "1a", 0, 0, 0], ["Ag", "1a", 0.4882, 0.3203, 0.515], ["Cd", "1a", 0.9903, 0.4999, 0.2605], ["Zn", "1a", 0.4889, 0.8412, 0.2557], ["Zn", "1a", 0.4868, 0.833, 0.7584], ["Zn", "1a", 0.9888, 0.4995, 0.7581], ["Ga", "1a", 0.4896, 0.3445, 1.0032], ["Ga", "1a", 0.985, 0.9879, 0.5137], ["S", "1a", 0.3424, 0.9647, 0.5087], ["S", "1a", 0.3532, 0.5067, 0.775], ["S", "1a", 0.3851, 0.5047, 0.2431], ["S", "1a", 0.3915, 0.0129, 0.0058], ["S", "1a", 0.8438, 0.3524, 0.9934], ["S", "1a", 0.8523, 0.8547, 0.2726], ["S", "1a", 0.8528, 0.823, 0.7412], ["S", "1a", 0.8839, 0.3138, 0.5241]], "relaxed_in": "r²SCAN", "starting_structure": "a calculated one from the Materials Project"}, "ground_state": {"method": "r²SCAN", "program": "our DFT code", "energy_above_hull_meV_per_atom": 8, "magnetic_order": "none"}, "notes_on_the_results": {"notes": ["Charges from +1 to −1 were calculated, in a supercell of 64 atoms whose images lie 12.2 Å apart. There, at one mean-value k-point, away from Γ, VASP relaxed eleven defect structures with PBEsol, and then, with r²SCAN, the best at each charge that the defect held. A relaxation stops, often at its first step in the second functional, once it is predicted to gain under 4 meV more in the first or 8 meV in the second, and that gain is counted. One that runs out of steps may have up to 50 meV left. The size correction (after Kumagai and Oba) uses a static permittivity of 8.6 to 9.0 by axis. Of three sites it is on the one that is lowest at a charge of +1, by 0.09 and 0.13 eV in PBEsol. Its other charges were started only there, and on another site its levels may differ.", "Aligned by the mean electrostatic potential, HSE06's valence-band top lies 0.47 eV below r²SCAN's, and its conduction-band bottom 0.21 eV above r²SCAN's, whose gap is 1.99 eV with the supercell's settings. Unless it is said below, a deep level stays put while those edges move, so its depth changes by that edge's shift.", "The level (+1/0) is shallow: no deeper state of its electron was found by a search that began in PBEsol, and a hydrogen-like model with a calculated band mass of 0.2 free-electron masses binds it by roughly 0.035 eV. No negative state was found to be stable in the gap (though the crossing (+1/−1) lies only 0.28 eV inside the conduction band).", "At a charge of +1, it has 4 S at 2.24 to 2.28 Å, where Zn had 4 S at 2.31 to 2.34 Å.", "At a charge of −1 it or the atoms near it can rearrange, but the best such structure that was found misses being stable by 0.59 eV where it comes nearest: it has 4 S at 2.17 to 2.31 Å, where Zn had 4 S at 2.31 to 2.34 Å, and one Ga atom has moved 1.6 Å off its site.", "These energies put the crystal 8 meV per atom above its competing phases of other formulas, which is within the functional's error, so it is taken as level with them, which narrows the chemical potentials' range or fixes them.", "At a charge of −1 the extra electrons spread widely from each of the search's usual starting structures that settled in PBEsol, whose conduction band lies too low. So four distorted starting structures were relaxed again at a k-point where that band lies 0.45 eV higher. The lowest structure that kept those electrons localised was relaxed in r²SCAN at the usual k-point, and kept them there too.", "With the Fermi level less than 1.23 eV above the valence-band top its energy is below zero, so it would form until it had pushed the Fermi level back.", "Only the nearest neighbours are listed, so longer bonds may be left out. HSE06 often makes so wide a gap too narrow, by a few tenths of an eV or, in the widest, by over 2 eV, so levels may lie further from one edge or both than is given, and one just inside the true gap may be missed. The edges' error also passes into the formation energies of charged states, and of those with a shallow or localised carrier."]}, "run_times": {"this_property": ["Our DFT code, r²SCAN single point (16 atoms, 36 k-points): 23 s on 4 vCPUs (AMD EPYC).", "Our DFT code, HSE06 single point with band energies (16 atoms, 36 k-points, bands at 1 k-point): 5.1 min on 16 vCPUs (AMD EPYC).", "Our DFT code, r²SCAN single point with band energies (16 atoms, 60 k-points, bands at 4 k-points): 17 s on 16 vCPUs (AMD EPYC).", "Our DFT code, r²SCAN DFPT Γ-point phonons, permittivity and Born charges with their ground state (16 atoms, 48 k-points, further k-points of its own for the field's response): 3.4 min on 16 vCPUs (AMD EPYC).", "pydefect, finite-size charge corrections, 17 runs: 2 to 3 s each on 4 vCPUs, summing to 37 s.", "Its runs, timed or not, include those on the perfect crystal, and any on an element, but not those behind its hull of competing phases."]}}